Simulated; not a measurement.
{"material": "amorphous SiO₂/largely crystalline HfO₂ with an oxide layer of In", "family": "dipole layers between amorphous silica and largely crystalline hafnia", "design": {"dopant": "In", "codopant": null, "share": 50}, "added_cations_1e14_per_cm2": {"In": 7.26}, "method": "Learned potentials made this structure. NEP89 quenched the two films, and PET-MAD relaxed them, and then, with every mass set to 25 u, melted the middle of the stack at 5000 K, held it at 3200 K for 4.5 ps, cooled it to 1400 K in 9 ps and then to 100 K, and relaxed it. r²SCAN at 500 eV (PAW, Γ point, dipole correction) then relaxed it for up to 12 steps, towards 0.12 eV/Å. Atoms tagged 0 stayed where the potentials put them, and those tagged 2 moved as one body. The undoped stacks' and crystalline oxides' values were calculated beforehand in the DFT code, with the same PAW files. A threshold shift is the vacuum step of a blank, which is the same stack with a layer of HfO₂, less this stack's.", "check_against_measurements": "This method missed its check: for six elements, differences between mean shifts were 0.32 V off, where 0.25 was allowed and predicting no change gives 0.44. That supports a large change's direction, and not its size. The other quantities are unchecked. No measured shift was compared for In.", "limits": "There is no silicon channel, gate metal or fixed charge, and the layer was put at the interface by hand. The potentials have no explicit long-range electrostatics. PET-MAD's energies favour large dipoles more than r²SCAN's do, so it probably exaggerates differences between layers. The slab's free faces can set its gap. The melt's height is fixed by an assumed volume for each oxide, which the added thickness mostly repeats.", "note": "This is one small glass. Its step scatters from glass to glass by 0.6 to 1.2 V, depending on the layer, so only the mean of many is a prediction. A state's shares are as the DFT code divides it among the atoms, and another division would give other shares.", "zero_of_the_shifts": "The blank only adds HfO₂ to HfO₂, which should shift nothing, yet its vacuum step lies 0.26 ± 0.05 V from that of the stack with no layer, for an unknown cause. So the zero of these shifts is unsure by about that much, and those from the blank were mostly more negative than the measured ones. This layer's mean shift is negative from the blank and positive from the stack with no layer, so the calculation doesn't show which way it moves a threshold.", "threshold_shift_of_all_cells_V": {"mean": -0.026, "standard_error": 0.066, "cells": 124, "mean_from_the_stack_with_no_layer": 0.25}, "r2SCAN": {"vacuum_step_hafnia_less_silica_eV": -2.394, "slab_gap_eV": 3.092, "highest_filled_state_shares": {"Si": 0.0, "O": 0.94, "Hf": 0.02, "In": 0.03}, "lowest_empty_state_shares": {"Si": 0.03, "O": 0.55, "Hf": 0.06, "In": 0.36}, "threshold_shift_V": 1.543, "largest_force_left_eV_per_angstrom": 0.08, "dopants": {"In": {"effective_coordination_number": 4.6, "oxygen_bond_angstrom": 2.117, "share_of_its_oxygens_on_Si": 0.48, "share_of_its_oxygens_on_Hf": 0.56}}, "Si_O_Si_bridges": 39, "oxygens_on_one_Si": 18, "O_O_bonds": 0}, "structure_from_the_learned_potentials": {"cell_angstrom": [10.5, 10.5, 29.0], "elements": "Si O Si O O O O O O Si O O O O Si Si O Si O Si O O O O Si O Si Si O O Si O O Si Si Si O O O Si O Si O O O Si Si Si Si O O O O O O O O O O O Si Si O O Si O O Si O O O O O O O Hf Hf O O Hf O O O Hf O O Hf O Hf O O Hf O Hf O O Hf Hf O O Hf O O Hf O O O O Hf Hf Hf O O O O O Hf O Hf O O O O O O O O Hf Hf O O O Hf Hf Hf O O O O O O Hf Hf O In O In In In O O O In In O O O In O O In O O O", "tags": "00010100001101010001111001111001111101100101001000011001000111011110001111212111112121212121211111221211212122221112212222211211122122121222122211111111111111111111", "positions_angstrom": [[9.522, 5.212, 6.572], [1.116, 10.161, 7.783], [8.882, 2.516, 6.565], [2.537, 9.701, 12.342], [2.77, 6.05, 5.74], [8.272, 5.474, 12.541], [8.828, 3.955, 5.788], [6.67, 3.954, 9.138], [2.35, 8.626, 5.858], [1.227, 9.735, 6.193], [1.156, 7.853, 10.135], [0.41, 5.537, 12.1], [7.623, 1.512, 6.298], [4.494, 8.49, 10.048], [9.323, 7.994, 6.512], [3.423, 4.473, 9.319], [2.025, 3.406, 5.477], [4.542, 7.228, 9.023], [2.175, 1.933, 7.528], [3.128, 0.378, 11.386], [8.628, 1.179, 10.685], [0.485, 1.461, 9.624], [0.12, 0.273, 12.087], [5.944, 7.46, 8.204], [6.15, 8.318, 6.824], [4.768, 0.057, 11.664], [7.747, 10.136, 14.682], [10.136, 7.923, 9.624], [2.778, 0.414, 9.801], [8.635, 5.38, 7.94], [1.447, 2.0, 6.071], [6.923, 9.601, 10.567], [5.919, 2.394, 11.234], [4.54, 7.407, 13.387], [9.396, 5.509, 11.386], [10.204, 1.466, 11.048], [1.71, 0.561, 5.35], [4.239, 3.099, 9.448], [3.161, 6.762, 12.854], [3.375, 7.465, 6.308], [9.518, 6.581, 5.73], [4.985, 4.65, 14.422], [7.717, 8.217, 6.404], [4.376, 5.774, 9.662], [3.365, 7.484, 7.933], [2.111, 4.739, 6.454], [0.144, 10.386, 13.655], [8.258, 4.146, 8.915], [6.875, 0.624, 7.464], [3.033, 4.495, 7.749], [9.944, 7.774, 8.018], [3.969, 3.954, 13.33], [0.156, 2.791, 11.832], [5.924, 9.937, 6.917], [8.842, 2.826, 8.163], [9.511, 9.339, 10.09], [4.935, 7.755, 5.853], [0.576, 4.932, 6.952], [10.242, 9.147, 5.824], [9.257, 6.859, 10.49], [8.244, 10.284, 9.92], [5.768, 2.682, 9.628], [5.98, 1.523, 8.457], [1.252, 0.69, 14.53], [5.492, 9.158, 11.131], [9.049, 4.316, 10.323], [6.738, 0.932, 14.443], [1.67, 0.915, 8.68], [10.326, 1.927, 6.194], [8.086, 10.448, 8.31], [2.283, 4.417, 10.431], [0.448, 8.739, 13.774], [3.069, 1.881, 12.056], [8.432, 4.032, 16.391], [1.373, 4.569, 23.646], [4.991, 2.108, 13.019], [8.378, 6.014, 22.115], [8.184, 8.768, 19.375], [10.057, 8.713, 17.687], [10.127, 7.499, 19.42], [9.319, 6.563, 15.192], [1.389, 0.977, 19.996], [6.621, 2.179, 21.64], [10.199, 2.241, 19.532], [1.366, 2.126, 23.583], [8.299, 6.272, 19.985], [3.121, 3.422, 23.222], [1.373, 6.276, 19.942], [6.623, 3.428, 23.226], [1.199, 3.52, 19.549], [4.876, 9.82, 23.642], [2.971, 2.251, 19.405], [10.12, 7.421, 21.624], [3.196, 7.7, 19.585], [8.337, 0.942, 19.955], [1.481, 8.732, 19.428], [8.509, 10.228, 18.014], [1.721, 3.87, 12.264], [6.626, 10.148, 21.829], [8.378, 9.826, 23.64], [6.737, 2.231, 19.456], [3.126, 4.892, 21.83], [3.194, 6.528, 17.984], [6.514, 7.63, 19.575], [10.122, 10.148, 21.818], [8.582, 3.474, 19.406], [3.12, 2.171, 21.634], [0.897, 3.519, 16.927], [4.876, 0.763, 22.12], [10.126, 8.675, 23.208], [1.373, 0.76, 22.107], [10.114, 2.175, 21.628], [6.627, 6.456, 17.884], [1.295, 6.042, 16.278], [10.026, 5.868, 18.181], [8.374, 2.133, 23.592], [4.876, 6.011, 22.119], [3.42, 3.988, 18.48], [3.127, 8.674, 23.212], [6.636, 7.427, 21.633], [3.129, 7.42, 21.63], [3.128, 10.144, 21.822], [4.87, 4.572, 23.65], [2.652, 1.372, 17.607], [4.884, 8.749, 19.355], [1.375, 7.378, 23.578], [4.871, 1.517, 19.855], [1.572, 5.097, 18.112], [8.152, 5.029, 18.216], [8.385, 7.383, 23.59], [6.625, 4.899, 21.836], [3.875, 1.42, 14.696], [8.374, 0.767, 22.114], [1.375, 6.006, 22.111], [4.834, 5.302, 17.912], [4.868, 2.129, 23.596], [10.111, 0.943, 17.945], [4.881, 7.379, 23.588], [8.375, 4.577, 23.647], [10.124, 4.893, 21.826], [4.914, 6.185, 19.976], [6.631, 8.676, 23.218], [10.121, 3.423, 23.218], [1.376, 9.82, 23.633], [0.407, 7.854, 15.848], [7.801, 9.717, 16.25], [7.165, 2.459, 15.851], [1.377, 10.221, 17.966], [1.535, 7.752, 12.102], [6.132, 3.467, 14.307], [1.269, 3.723, 14.254], [7.159, 1.376, 17.66], [7.806, 6.92, 13.828], [2.121, 2.334, 15.653], [4.59, 4.786, 15.975], [5.554, 7.994, 12.245], [6.276, 3.906, 18.405], [10.354, 4.716, 15.45], [4.378, 8.474, 14.558], [7.471, 8.879, 13.752], [3.034, 9.972, 14.633], [5.543, 6.138, 13.937], [9.235, 0.257, 14.362], [1.985, 9.174, 16.291]]}, "structure_after_r2SCAN": {"cell_angstrom": [10.5, 10.5, 29.0], "elements": "Si O Si O O O O O O Si O O O O Si Si O Si O Si O O O O Si O Si Si O O Si O O Si Si Si O O O Si O Si O O O Si Si Si Si O O O O O O O O O O O Si Si O O Si O O Si O O O O O O O Hf Hf O O Hf O O O Hf O O Hf O Hf O O Hf O Hf O O Hf Hf O O Hf O O Hf O O O O Hf Hf Hf O O O O O Hf O Hf O O O O O O O O Hf Hf O O O Hf Hf Hf O O O O O O Hf Hf O In O In In In O O O In In O O O In O O In O O O", "tags": "00010100001101010001111001111001111101100101001000011001000111011110001111212111112121212121211111221211212122221112212222211211122122121222122211111111111111111111", "positions_angstrom": [[9.522, 5.212, 6.572], [1.116, 10.161, 7.783], [8.882, 2.516, 6.565], [2.53, 9.577, 12.335], [2.77, 6.05, 5.74], [8.345, 5.331, 12.528], [8.828, 3.955, 5.788], [6.67, 3.954, 9.138], [2.35, 8.626, 5.858], [1.227, 9.735, 6.193], [1.15, 7.831, 10.08], [0.455, 5.52, 12.079], [7.623, 1.512, 6.298], [4.452, 8.514, 10.007], [9.323, 7.994, 6.512], [3.424, 4.492, 9.299], [2.025, 3.406, 5.477], [4.542, 7.228, 9.023], [2.175, 1.933, 7.528], [3.03, 0.274, 11.356], [8.634, 1.155, 10.682], [0.487, 1.51, 9.582], [0.23, 0.271, 11.964], [5.944, 7.46, 8.204], [6.15, 8.318, 6.824], [4.695, 0.029, 11.642], [7.692, 10.095, 14.254], [10.118, 7.901, 9.617], [2.744, 0.327, 9.772], [8.635, 5.38, 7.94], [1.447, 2.0, 6.071], [6.867, 9.649, 10.512], [5.962, 2.305, 11.146], [4.539, 7.382, 13.309], [9.449, 5.452, 11.357], [10.203, 1.481, 10.996], [1.71, 0.561, 5.35], [4.233, 3.121, 9.479], [3.14, 6.742, 12.86], [3.375, 7.465, 6.308], [9.518, 6.581, 5.73], [4.897, 4.587, 14.072], [7.717, 8.217, 6.404], [4.378, 5.782, 9.68], [3.365, 7.484, 7.933], [2.111, 4.739, 6.454], [0.104, 10.336, 13.512], [8.258, 4.146, 8.915], [6.875, 0.624, 7.464], [3.033, 4.495, 7.749], [9.944, 7.774, 8.018], [3.914, 3.902, 12.968], [0.118, 2.795, 11.801], [5.924, 9.937, 6.917], [8.842, 2.826, 8.163], [9.467, 9.293, 10.113], [4.935, 7.755, 5.853], [0.576, 4.932, 6.952], [10.242, 9.147, 5.824], [9.264, 6.83, 10.515], [8.235, 10.272, 9.911], [5.765, 2.682, 9.587], [5.98, 1.523, 8.457], [1.19, 0.526, 14.499], [5.461, 9.167, 11.075], [9.098, 4.284, 10.285], [6.64, 0.853, 13.972], [1.67, 0.915, 8.68], [10.326, 1.927, 6.194], [8.086, 10.448, 8.31], [2.217, 4.455, 10.335], [0.287, 8.678, 13.589], [2.945, 1.796, 11.957], [8.304, 3.939, 15.947], [1.204, 4.512, 23.122], [4.96, 1.966, 12.836], [8.21, 5.957, 21.592], [8.009, 8.706, 18.9], [9.903, 8.68, 17.244], [9.947, 7.453, 18.951], [9.139, 6.5, 15.04], [1.212, 0.919, 19.475], [6.453, 2.122, 21.116], [10.085, 2.257, 18.948], [1.198, 2.069, 23.06], [8.099, 6.21, 19.474], [2.953, 3.365, 22.699], [1.214, 6.218, 19.459], [6.454, 3.372, 22.703], [1.122, 3.474, 19.228], [4.708, 9.763, 23.119], [2.844, 2.188, 18.961], [9.951, 7.364, 21.101], [3.018, 7.669, 19.068], [8.196, 0.895, 19.44], [1.281, 8.668, 19.017], [8.345, 10.171, 17.551], [1.791, 3.77, 12.138], [6.458, 10.092, 21.306], [8.21, 9.769, 23.117], [6.597, 2.187, 18.967], [2.958, 4.836, 21.307], [3.024, 6.435, 17.53], [6.335, 7.576, 19.054], [9.954, 10.091, 21.295], [8.43, 3.428, 18.892], [2.952, 2.114, 21.111], [0.57, 3.372, 16.718], [4.708, 0.706, 21.597], [9.958, 8.618, 22.685], [1.205, 0.703, 21.584], [9.946, 2.118, 21.105], [6.448, 6.397, 17.368], [1.184, 5.862, 15.858], [9.872, 5.83, 17.74], [8.206, 2.076, 23.068], [4.708, 5.954, 21.596], [3.266, 3.879, 17.974], [2.959, 8.617, 22.689], [6.468, 7.37, 21.11], [2.961, 7.363, 21.106], [2.96, 10.088, 21.298], [4.702, 4.515, 23.127], [2.547, 1.236, 17.203], [4.712, 8.696, 18.838], [1.207, 7.321, 23.054], [4.733, 1.443, 19.376], [1.413, 5.006, 17.722], [7.989, 4.998, 17.711], [8.217, 7.326, 23.067], [6.457, 4.842, 21.313], [3.836, 1.354, 14.525], [8.205, 0.71, 21.59], [1.207, 5.949, 21.588], [4.666, 5.24, 17.461], [4.7, 2.072, 23.073], [9.937, 0.876, 17.424], [4.713, 7.322, 23.065], [8.207, 4.52, 23.124], [9.956, 4.836, 21.303], [4.752, 6.136, 19.474], [6.463, 8.619, 22.695], [9.953, 3.366, 22.695], [1.208, 9.763, 23.11], [0.326, 7.71, 15.536], [7.605, 9.626, 15.8], [7.108, 2.344, 15.43], [1.184, 10.154, 17.536], [1.49, 7.625, 12.036], [6.039, 3.408, 14.013], [1.268, 3.65, 14.099], [6.981, 1.288, 17.195], [7.725, 6.897, 13.601], [2.027, 2.275, 15.434], [4.354, 4.696, 15.565], [5.53, 7.971, 12.152], [6.126, 3.859, 17.939], [10.179, 4.612, 15.067], [4.501, 8.434, 14.503], [7.647, 8.863, 13.259], [3.072, 9.885, 14.571], [5.548, 6.072, 13.723], [9.162, 0.326, 14.104], [1.989, 8.918, 16.086]]}, "run_times": ["melt and quench of 2 cells with the learned potential PET-MAD, 64 runs (164 atoms): 2,241 to 4,167 s each on 4 vCPUs (AMD EPYC, Intel Xeon).", "r²SCAN relaxation, 127 runs (164 atoms): 98 to 1,196 s each on 16 vCPUs (AMD EPYC, Intel Xeon).", "HSE06 single point, 4 runs (164 atoms): 420 to 508 s each on 16 vCPUs (AMD EPYC)."]}